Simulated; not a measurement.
{"material": "ZnO, stress-free", "wanted": "its permittivity, stiffness and piezoelectric constants", "series": ["Wurtzites, in a cell of 48 formula units, stress-free: the host changes"], "method": "Plane-wave PAW DFT in our DFT code, at 0 K, in a neutral periodic cell of 48 formula units, Zn48O48, with a smooth cutoff centred at 570 eV (510 in HSE06). Structures were searched with the learned potential PET-MAD, and relaxed on the forces of r²SCAN+rVV10. The cell's a and c are relaxed, and it keeps its hexagonal shape. Values in r²SCAN, PBEsol, LDA and HSE06 are each relaxed again in that functional, on its own lattice. Gaps are between the last filled and the first empty level on four k-points that include Γ, after a search for lower electronic states. Optical permittivities and Born charges are by perturbation theory, on k-points that our DFT code refines. The ions' harmonic response, the stiffness and the Berry phases are by finite differences on a shifted 2×2×2 k-mesh, and in HSE06 on those four points.", "definitions": "Permittivities are relative and at fixed strain, stiffnesses are at fixed field, and piezoelectric constants are the proper ones. All are those of one domain, with no part from moving walls, hopping defects or a change of phase. Axis 3 is c, from a cation to the anion that it bonds along c, and the tensors are averaged about it. d33f = e33/C33 and e31f = e31 − e33·C13/C33 are a clamped film's, kt² = e33²/(e33² + ε₀·ε33·C33), and the sound speed is the longitudinal one at open circuit. The effective polar frequency is that at which one vibration with all the Born charges' strength would give the ions' part of the permittivity. The shifts are means along axis 3, for a field or a strain along it, and linearity is tested only there. Coordinations are Hoppe's effective ones.", "known_errors": ["Mean errors of r²SCAN+rVV10 against measurements at room temperature, with marks that were set beforehand: undoped wurtzites' stiffness, 5% on 15 values (mark 10%); undoped wurtzites' piezoelectric constants, 17% on 6 values (mark 20%); undoped wurtzites' static permittivity, 8% on 5 values (mark 15%); d33 in wurtzite alloys other than AlScN, 57% on 4 values (mark 30%), which misses; their gain in d33, 37% on 6 changes with doping (mark 50%); wurtzites' optical permittivity, 12% on 11 values (mark 10%) and 37% on 5 changes with doping (mark 50%), which misses.", "For ZnO and its alloys alone, the sizes were off by these amounts: static permittivity +12 to +18% (2 values); constants e +9 to +43% (3 values); constants d +71 to +122% (2 values); stiffness −19 to +14% (5 values); optical permittivity +13 to +20% (7 values).", "Most alloys' measured values are films' or resonators', and laboratories differ by up to about half, so that error may not all be the method's. Strained films, GaN's piezoelectric constants and hosts other than AlN, GaN and ZnO weren't checked against measurements.", "Against denser k-meshes, in three alloys, the semilocal permittivities, stiffnesses and e33 moved by 0.2% at most, and the shears' e by under 2%.", "In 8 polar cells VASP, along our DFT code's patterns of shifts, differed on average by 12.6% in the ions' part of ε33, 1.2% in e33 and 0.3% in C33.", "In 12 nitride alloys, the standard deviation between two or three quasi-random arrangements was 0 to 8% in e33, 1 to 12% in d33f and 0 to 5% in ε33."], "phases": {"wurtzite": {"static_permittivity_33": {"r²SCAN+rVV10": 9.52, "r²SCAN": 9.65, "PBEsol": 10.86, "LDA": 10.11, "HSE06": 9.04}, "static_permittivity_11": {"r²SCAN+rVV10": 8.72, "r²SCAN": 8.81, "PBEsol": 10.02, "LDA": 9.38, "HSE06": 8.11}, "optical_permittivity_33": {"r²SCAN+rVV10": 4.45, "r²SCAN": 4.4, "PBEsol": 5.32, "LDA": 5.11, "HSE06": 3.78}, "optical_permittivity_11": {"r²SCAN+rVV10": 4.39, "r²SCAN": 4.34, "PBEsol": 5.27, "LDA": 5.06, "HSE06": 3.72}, "e33_C_per_m2": {"r²SCAN+rVV10": 1.33, "r²SCAN": 1.26, "PBEsol": 1.25, "LDA": 1.32, "HSE06": 1.16}, "e31_C_per_m2": {"r²SCAN+rVV10": -0.67, "r²SCAN": -0.64, "PBEsol": -0.65, "LDA": -0.69, "HSE06": -0.57}, "e15_C_per_m2": {"r²SCAN+rVV10": -0.53, "r²SCAN": -0.5, "PBEsol": -0.5, "LDA": -0.53, "HSE06": -0.44}, "d33_pm_per_V": {"r²SCAN+rVV10": 12.7, "r²SCAN": 11.6, "PBEsol": 11.8, "LDA": 11.7, "HSE06": 9.9}, "d31_pm_per_V": {"r²SCAN+rVV10": -6.3, "r²SCAN": -5.8, "PBEsol": -5.9, "LDA": -5.9, "HSE06": -4.8}, "d15_pm_per_V": {"r²SCAN+rVV10": -14.5, "r²SCAN": -13.1, "PBEsol": -13.8, "LDA": -14.1, "HSE06": -10.2}, "d33f_pm_per_V": {"r²SCAN+rVV10": 5.95, "r²SCAN": 5.71, "PBEsol": 5.75, "LDA": 5.51, "HSE06": 5.3}, "e31f_C_per_m2": {"r²SCAN+rVV10": -1.38, "r²SCAN": -1.29, "PBEsol": -1.28, "LDA": -1.37, "HSE06": -1.13}, "thickness_coupling_kt2_percent": {"r²SCAN+rVV10": 8.6, "r²SCAN": 7.8, "PBEsol": 6.9, "LDA": 7.5, "HSE06": 7.1}, "C33_GPa": {"r²SCAN+rVV10": 223, "r²SCAN": 221, "PBEsol": 217, "LDA": 239, "HSE06": 219}, "C11_GPa": {"r²SCAN+rVV10": 211, "r²SCAN": 210, "PBEsol": 203, "LDA": 221, "HSE06": 213}, "C12_GPa": {"r²SCAN+rVV10": 134, "r²SCAN": 129, "PBEsol": 124, "LDA": 139, "HSE06": 121}, "C13_GPa": {"r²SCAN+rVV10": 119, "r²SCAN": 113, "PBEsol": 110, "LDA": 124, "HSE06": 105}, "C44_GPa": {"r²SCAN+rVV10": 36, "r²SCAN": 38, "PBEsol": 36, "LDA": 38, "HSE06": 43}, "sound_speed_along_c_km_per_s": {"r²SCAN+rVV10": 6.5, "r²SCAN": 6.48, "PBEsol": 6.37, "LDA": 6.58, "HSE06": 6.46}, "gap_eV": {"r²SCAN+rVV10": 1.21, "r²SCAN": 1.26, "PBEsol": 0.72, "LDA": 0.81, "HSE06": 2.53}, "lattice_constants_A": {"r²SCAN+rVV10": [3.225, 5.197], "r²SCAN": [3.236, 5.213], "PBEsol": [3.229, 5.214], "LDA": [3.188, 5.153], "HSE06": [3.249, 5.221]}, "what_explains_them_in_r²SCAN+rVV10": {"c_over_a": 1.611, "mean_u": 0.3795, "least_and_most_buckling_of_a_column_A": [0.63, 0.63], "volume_per_cation_site_A3": 23.41, "density_g_per_cm3": 5.772, "by_element": {"Zn": {"coordination": 4.0, "bond_A": 1.967, "bader_charge_e": 1.29, "born_charge_11_33_e": [2.09, 2.14], "shift_against_O_pm_per_MV_per_cm": 0.31, "shift_against_O_pm_per_percent_of_strain": 1.38}, "O": {"coordination": 4.0, "bond_A": 1.967, "bader_charge_e": -1.29, "born_charge_11_33_e": [-2.09, -2.14]}}, "effective_polar_frequency_11_33_per_cm": [405, 384], "ions'_part_of_the_permittivity_33": {"linear": 5.07, "between fields of ±1 MV/cm": 5.07}, "with_the_ions_clamped": {"e33_C_per_m2": -0.69, "C33_GPa": 313}, "ions'_part_of_e33_C_per_m2": {"linear": 2.01, "between strains of ±0.5%": 2.01}}}}, "r²SCAN+rVV10_structure_of_the_wurtzite_phase": {"cell_A": [[9.676, 0.0, 0.0], [0.0, 11.173, 0.0], [0.0, 0.0, 10.394]], "fractional_positions": {"Zn": "0.0000 0.0000 0.0000; 0.1667 0.2500 0.0000; 0.0000 0.1667 0.2500; 0.1667 0.4167 0.2500; 0.0000 0.0000 0.5000; 0.1667 0.2500 0.5000; 0.0000 0.1667 0.7500; 0.1667 0.4167 0.7500; 0.0000 0.5000 0.0000; 0.1667 0.7500 0.0000; 0.0000 0.6667 0.2500; 0.1667 0.9167 0.2500; 0.0000 0.5000 0.5000; 0.1667 0.7500 0.5000; 0.0000 0.6667 0.7500; 0.1667 0.9167 0.7500; 0.3333 0.0000 0.0000; 0.5000 0.2500 0.0000; 0.3333 0.1667 0.2500; 0.5000 0.4167 0.2500; 0.3333 0.0000 0.5000; 0.5000 0.2500 0.5000; 0.3334 0.1667 0.7500; 0.5000 0.4167 0.7500; 0.3333 0.5000 0.0000; 0.5000 0.7500 0.0000; 0.3333 0.6667 0.2500; 0.5000 0.9167 0.2500; 0.3333 0.5000 0.5000; 0.5000 0.7500 0.5000; 0.3333 0.6667 0.7500; 0.5000 0.9167 0.7500; 0.6667 0.0000 0.0000; 0.8333 0.2500 0.0000; 0.6667 0.1667 0.2500; 0.8333 0.4167 0.2500; 0.6667 0.0000 0.5000; 0.8333 0.2500 0.5000; 0.6667 0.1667 0.7500; 0.8334 0.4167 0.7500; 0.6667 0.5000 0.0000; 0.8333 0.7500 0.0000; 0.6667 0.6667 0.2500; 0.8333 0.9167 0.2500; 0.6667 0.5000 0.5000; 0.8333 0.7500 0.5000; 0.6667 0.6667 0.7500; 0.8333 0.9167 0.7500", "O": "0.0000 0.0000 0.1898; 0.1667 0.2500 0.1898; 0.0000 0.1667 0.4398; 0.1667 0.4167 0.4398; 0.0000 0.0000 0.6898; 0.1667 0.2500 0.6898; 0.0000 0.1667 0.9398; 0.1667 0.4167 0.9398; 0.0000 0.5000 0.1898; 0.1667 0.7500 0.1898; 0.0000 0.6667 0.4398; 0.1667 0.9167 0.4398; 0.0000 0.5000 0.6898; 0.1667 0.7500 0.6898; 0.0000 0.6667 0.9398; 0.1667 0.9167 0.9398; 0.3333 0.0000 0.1898; 0.5000 0.2500 0.1898; 0.3333 0.1667 0.4398; 0.5000 0.4167 0.4398; 0.3333 0.0000 0.6898; 0.5000 0.2500 0.6898; 0.3333 0.1667 0.9398; 0.5000 0.4167 0.9398; 0.3333 0.5000 0.1898; 0.5000 0.7500 0.1898; 0.3333 0.6667 0.4398; 0.5000 0.9167 0.4398; 0.3333 0.5000 0.6898; 0.5000 0.7500 0.6898; 0.3333 0.6667 0.9398; 0.5000 0.9167 0.9398; 0.6667 0.0000 0.1898; 0.8333 0.2500 0.1898; 0.6667 0.1667 0.4398; 0.8333 0.4167 0.4398; 0.6667 0.0000 0.6898; 0.8333 0.2500 0.6898; 0.6667 0.1667 0.9398; 0.8333 0.4167 0.9398; 0.6667 0.5000 0.1898; 0.8333 0.7500 0.1898; 0.6667 0.6667 0.4398; 0.8333 0.9167 0.4398; 0.6667 0.5000 0.6898; 0.8333 0.7500 0.6898; 0.6667 0.6667 0.9398; 0.8333 0.9167 0.9398"}}, "run_times": ["one phase's search with PET-MAD, and its r²SCAN+rVV10 relaxations in our DFT code (96 atoms): 60 s on 4 vCPUs (AMD EPYC).", "r²SCAN+rVV10 relaxations and responses to fields and strains, for 1 phase, in our DFT code (96 atoms): 84 s on one H200.", "the phases relaxed again in r²SCAN, in our DFT code, with steps from PET-MAD (96 atoms): 51 s on 4 vCPUs (AMD EPYC).", "r²SCAN relaxations and responses to fields and strains, for 1 phase, in our DFT code (96 atoms): 68 s on one H100.", "the phases relaxed again in PBEsol, in our DFT code, with steps from PET-MAD (96 atoms): 35 s on 4 vCPUs (AMD EPYC).", "PBEsol relaxations and responses to fields and strains, for 1 phase, in our DFT code (96 atoms): 60 s on one H100.", "the phases relaxed again in LDA, in our DFT code, with steps from PET-MAD (96 atoms): 41 s on 4 vCPUs (AMD EPYC).", "LDA relaxations and responses to fields and strains, for 1 phase, in our DFT code (96 atoms): 50 s on one H200.", "HSE06 relaxations and responses to fields and strains, for 1 phase, in our DFT code (96 atoms): 169 s on one H200."]}